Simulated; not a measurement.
{"formula": "NiB4", "space_group": "Cm", "property": "optical response and colour of a metal", "method": {"name": "r²SCAN", "program": "dft", "known_error": "In our tests on 21 metals, its reflectance near 633 nm missed the measured one by 4 percentage points in the median, but by 19 to 28 in copper, TiN and AuAl₂, and in an earlier test by 38 in VN."}, "notes": ["The spectrum is that of independent particles, without local fields or spin–orbit coupling. The free electrons' damping isn't calculated, but taken as 0.1 eV. The transitions between bands are smeared by 0.1 eV, and their lifetimes, which would smooth peaks and dips, are left out.", "A reflectance is a flat surface's at normal incidence, and the colour is that of its mirror reflection in daylight. They and ε are means over polarisations. The film is free-standing and has that mean ε, and the sunlight is AM1.5G. The sphere is far smaller than the wavelength, and a value for a range is a mean over photon energy. The dip is the lowest clear local minimum from 390 to 750 nm, and its place is only rough.", "The lowest plasmon is taken as the first energy at which ε₁ rises through zero with an ε₂ under 2, or under 5 if that zero is sharp. The strongest peak of energy loss can lie far higher. Over 8 eV ε₁ often grazes zero, so the plasmon can be many eV wide, and another zero could have counted. Its energy hasn't been tested against measurement."], "values": {"unscreened_plasma_energy_of_free_electrons_eV": 2.43, "least_unscreened_plasma_energy_over_polarisations_eV": 2.12, "polarisation_of_plasmon_and_onset": "in the direction in which the crystal conducts best", "lowest_plasmon_eV": 23.6, "interband_onset_eV": 0.35, "reflectance_percent": {"450 nm": 35, "550 nm": 35, "633 nm": 35, "650 nm": 36}, "permittivity_at_633_nm": {"ε1": 6.0, "ε2": 10}, "dip_in_reflectance": {"wavelength_nm": 610, "reflectance_percent": 34}, "interband_ε2": {"0.5 eV": 23, "0.75 eV": 43, "1 eV": 27, "1.25 eV": 20, "1.5 eV": 14, "2 eV": 9.9, "3 eV": 10, "5 eV": 8.4}, "colour_CIELAB": {"L*": 66, "a*": -1, "b*": 0, "C*": 1}, "sunlight_absorbed_by_an_opaque_piece_percent": 56, "daylight_through_a_10_nm_film_percent": 39, "width_of_hyperbolic_range_eV": 0.0, "absorption_of_a_small_sphere_in_water_um2_per_um3": {"400 to 700 nm": 12, "700 to 1350 nm": 8.0}, "mean_interband_ε2_from_800_to_2500_nm": 27}, "structure": {"cell": {"a": 5.785, "b": 2.817, "c": 4.697, "beta": 99.72}, "sites": [["Ni", "2a", 0, 0, 0], ["B", "2a", 0.1933, 0, 0.3887], ["B", "2a", 0.3874, 0, 0.6838], ["B", "2a", 0.4915, 0, 0.3318], ["B", "2a", 0.6876, 0, 0.6556]], "relaxed_in": "r²SCAN", "starting_structure": "a calculated one from the Alexandria database"}, "ground_state": {"method": "r²SCAN", "program": "dft", "energy_above_hull_meV_per_atom": 112, "magnetic_order": "none"}, "notes_on_the_results": {"notes": ["The free electrons' plasma energy is 2.43 eV (2.6 along b, 2.6 along c and 2.1 perpendicular to the bc plane). The plasmon is given for light polarised in the direction in which the crystal conducts best. That polarisation's ε₁ first rises through zero at 0.37 eV, but with an ε₂ of 14 that is too damped to count as a plasmon. The lowest zero that is sharp, or has little loss, is the plasmon at 23.60 eV.", "Up to 8 eV, the mean ε₂ of the transitions between bands has a local peak of 45 at 0.7 eV. For light polarised in the direction in which the crystal conducts best, the ε₂ of the transitions between bands first reaches 1 at 0.35 eV. A clear window, in which it stays under 1 just above the plasmon, is looked for only where the plasmon lies under 5 eV.", "At 633 nm, by axis, ε is 4.1 + 7.7i along b, 4.6 + 6.7i at 38° from a and 9.2 + 16i at 48° from c. Depending on the polarisation, the reflectance runs from 29 to 45%, a contrast of 16 points.", "The absorption of a small sphere of it in water has no strong, clear peak between 0.5 and 5 eV, but rises to 40 μm² per μm³ by 5 eV. The sphere's plasmon needs ε₁ near −3.5 and a small ε₂.", "From 4.07 eV to 5.21 eV, ε₁ is negative for one polarisation and positive for another, and that is the widest of several such stretches. But to count as hyperbolic it has to be larger in size than ε₂ in both, and no such range is 0.05 eV wide. Within that stretch it comes nearest at 4.68 eV, where ε is −2.0 + 9.9i at 21° from c and 5.9 + 9.5i along b."]}, "run_times": {"this_property": ["r²SCAN single point with independent-particle optics (5 atoms, 1,620 k-points, 810-point k-mesh for the optics, 36 bands, k·p interpolation between the k-points): 45 s on 4 vCPUs (AMD EPYC)."]}}